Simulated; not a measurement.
{"series": "TiF4* → TiF3* + F* on C54-TiSi₂(111)", "what_changes": "the layer that covers the face", "about": "These values are gathered from the members' own records, and the series may have further members that aren't given here. A pair of members is compared in the methods that have both. The methods disagree on it if two put it in opposite orders, each by more than any stated margin, and it's otherwise too close to tell if one is within that margin. Signs are counted likewise. A percentage is null where the mean size is within the margin. Agreement between methods doesn't show that they're right.", "quantities": [{"quantity": "the top above the free molecule, in eV", "methods_and_checks": ["Plane-wave PAW DFT. rev-vdW-DF2 made the structures and vibrations, from starts that learned potentials proposed, and r²SCAN+rVV10, optB88-vdW and RPBE are single points on those structures. optB88-vdW is close kin to rev-vdW-DF2, so their agreement shows little. RPBE has no dispersion, so it binds large fragments too weakly, to the slab and to each other. A star marks what is adsorbed. Energies are electronic, with no zero-point energy unless they say so. PET-MAD ran with D3 dispersion. A covered cell keeps its whole layer, and no barrier to getting through that is counted. Against 15 barriers of small molecules on Ru, Rh, Ir and NiAl, derived from measurements (three are those of functionals that match molecular beams, one of them RPBE), the mean absolute error was 0.41 eV (46% of the mean size) in rev-vdW-DF2, 0.50 (55%) in r²SCAN+rVV10, 0.35 (39%) in optB88-vdW and 0.16 (18%) in RPBE. On average rev-vdW-DF2 put the 7 from the gas 0.56 eV (77%) too low, the 5 splittings on the surface 0.29 eV (31%) too low and the 3 recombinations 0.28 eV (22%) too high. In rev-vdW-DF2, 29 differences between them of over 0.2 eV (0.87 on average) were 58% off, and 86% had the right sign. So rev-vdW-DF2 missed our pass mark (0.2 eV and 25%, with differences under 50% off and 85% right in sign). RPBE met it. Trends between faces are barely tested. No measured case had a halogen, a precursor or a large ligand, or was on Mo or a silicide. That check is of clean faces. Among spectators only two values were checked, water's binding among O on Ru and CO's barrier to burning among O on Rh (with 0.44 of a layer, against the measured 0.5), and the mean absolute error was 0.18 eV (20% of the mean size) in rev-vdW-DF2, 0.33 (37%) in r²SCAN+rVV10, 0.18 (21%) in optB88-vdW and 0.27 (30%) in RPBE. These are too few for a pass."], "members": [{"member": "none", "rev-vdW-DF2": -0.05, "r²SCAN+rVV10": -0.12, "optB88-vdW": -0.19, "RPBE": 0.68}, {"member": "N(CH3)2*, 5 in the cell, or 3.7 a nm²", "note": "Its own record lists doubts. ", "rev-vdW-DF2": 0.03, "r²SCAN+rVV10": -0.19, "optB88-vdW": -0.19, "RPBE": 1.49}, {"member": "I*, 8 in the cell, or 5.9 a nm²", "note": "Its own record lists doubts. ", "r²SCAN+rVV10": 1.37, "optB88-vdW": 1.37, "RPBE": 3.34}, {"member": "CH3*, 12 in the cell, or 8.8 a nm²", "note": "Its own record lists doubts. ", "rev-vdW-DF2": 1.06, "r²SCAN+rVV10": 0.79, "optB88-vdW": 1.02, "RPBE": 2.52}, {"member": "Si*, 12 in the cell, or 8.8 a nm²", "note": "The saddle's mode hardly changes the reacting Ti–F distance, so it's mainly another motion, such as a turn, a slide or an approach to the slab.", "rev-vdW-DF2": 0.32, "r²SCAN+rVV10": 0.19, "optB88-vdW": 0.18, "RPBE": 0.93}, {"member": "Cl*, 14 in the cell, or 10.3 a nm²", "note": "On the lowest proposed path DFT couldn't converge this step's saddle, so the barrier is only an estimate, which may be too high or too low. Its own record lists doubts. ", "r²SCAN+rVV10": 1.12, "optB88-vdW": 1.11, "RPBE": 2.71}, {"member": "H*, 24 in the cell, or 17.6 a nm²", "note": "Its own record lists doubts. ", "rev-vdW-DF2": 0.67, "r²SCAN+rVV10": 0.57, "optB88-vdW": 0.57, "RPBE": 1.37}, {"member": "Ti*, 24 in the cell, or 17.6 a nm²", "note": "Its own record lists doubts.", "rev-vdW-DF2": -4.46, "r²SCAN+rVV10": -4.82, "optB88-vdW": -4.62, "RPBE": -3.26}]}]}